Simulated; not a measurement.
{"formula": "YSb", "space_group": "Fm-3m", "property": "relaxed structure and ground state", "method": {"name": "r²SCANh", "program": "dft", "in_general": "The crystal is relaxed with density functional theory in a plane-wave PAW code, using r²SCANh, a hybrid of r²SCAN with a tenth of exact exchange, with spin. DFT starts from a learned potential's guess (PET-MAD or PET-OMat) where that lies near the starting structure, and from the starting structure too where the guess goes far. A few collinear magnetic orders are tried wherever a moment survives, and the relaxation keeps the starting symmetry unless such an order lowers it. All this is at 0 K, for perfectly ordered crystals, without zero-point energy, spin–orbit coupling, a Hubbard U or long-range dispersion forces. Here r²SCAN relaxes each crystal first and searches its magnetic orders. r²SCANh then relaxes it again on a coarser k-mesh, and its energy is corrected to the usual mesh by the change that r²SCAN shows between the two. That leaves an error of about 2 meV per atom in an insulator, and up to 20 in a metal. Where both functionals give a crystal no moments and a gap of over 0.15 eV, and r²SCAN shows that the coarser mesh displaces its structure, that is corrected in the same way."}, "notes": ["r²SCANh began from r²SCAN's result, and ran on a coarser k-mesh. Its energy is corrected to the usual mesh by the change that r²SCAN shows between the two, which in a metal leaves it uncertain by 5 to 20 meV per atom."], "structure": {"cell": {"a": 6.209}, "sites": [["Y", "4a", 0, 0, 0], ["Sb", "4b", 0.5, 0.5, 0.5]], "relaxed_in": "r²SCANh", "starting_structure": "a measured one from the Crystallography Open Database", "before_relaxation": {"space_group": "Fm-3m", "cell": {"a": 6.164}, "sites": [["Y", "4a", 0, 0, 0], ["Sb", "4b", 0.5, 0.5, 0.5]]}}, "values": {"volume_Å3_per_atom": 29.92, "density_g_per_cm3": 5.85, "formation_energy_eV_per_atom": -1.45, "band_gap_eV": 0.0, "magnetic_order": "none"}, "measured": ["Measured at an unlisted temperature: a = 6.164 Å (Schmidt and McMasters, Journal of the Less-Common Metals 21, 415, 1970; COD 1539216). The relaxed volume is 2.2% larger."], "notes_on_the_results": {"notes": ["Relaxed YSb: space group Fm-3m, 2 atoms in the primitive cell, 29.92 Å³ per atom, 5.85 g/cm³", "Neighbours: Y has 6 Sb at 3.10 Å [octahedron]. Sb has 6 Y at 3.10 Å [octahedron].", "Formation energy: −1.450 eV per atom, from hcp Y (space group P6_3/mmc, ferromagnetic in the lowest state that our search found in r²SCANh, unlike the real metal; the moments lower it by about 75 meV per atom) and rhombohedral Sb (space group R-3m).", "Magnetism: no moments. No lower state with moments came from a search in r²SCAN.", "r²SCAN had relaxed the crystal to 29.92 Å³ per atom.", "Band gap (r²SCANh): none, so it is a metal."]}, "run_times": {"this_calculation": ["r²SCAN single point, 6 runs (2 atoms): from 1 s (1,024 k-points, light settings) to 7 s (6×6×6 k-mesh, spin-polarised) on 4 vCPUs, summing to 19 s.", "r²SCAN relaxation, 2 runs (2 atoms): 8 s (15×15×15 k-mesh, 2 steps) and 17 s (12×12×12 k-mesh, 4 steps) on 4 vCPUs.", "r²SCANh relaxation (2 atoms, 9×9×9 k-mesh, 2 steps): 37 s on 16 vCPUs (AMD EPYC).", "Together these used 13 vCPU-minutes."]}}